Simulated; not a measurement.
{"series": "Ge in the voids of amorphous Ta–Si–N with about 2.5 to 3 Ta to each Si", "what_changes": "the share of N", "about": "These values are gathered from the members' own records, and the series may have further members that aren't given here. A pair of members is compared in the methods that have both. The methods disagree on it if two put it in opposite orders, each by more than any stated margin, and it's otherwise too close to tell if one is within that margin. Signs are counted likewise. A percentage is null where the mean size is within the margin. Agreement between methods doesn't show that they're right.", "quantities": [{"quantity": "the mean solution energy of an extra atom that was put into a void, against its element, in eV", "methods_and_checks": ["Plane-wave PAW DFT, on paths that a learned potential proposed, in cells of 100 to 120 atoms that learned potentials quenched. The other methods are single points on them, and PBEsol's and RPBE's are scaled to their own volumes. This missed its check. It rests on three loose measurements of Cu's activation energy, with a mark of 25% on average. The last probably includes the energy of solution, and our mean top over the element is 58% under it. We found no value that we could use for amorphous Ta–N, Ta–Si–N, Ti–Si–N, W–N or a carbide. In 32 scored cases in metallic glasses the same barrier was on average 53% off, and too low in all. So these single hops' barriers and rates shouldn't be taken for those of long-range diffusion. No solution energy was checked. Sites differ, so in nitrides and carbides a case's mean solution energy has a standard error of about 0.24 eV (34% of its typical size), and its mean barrier one of 0.23 eV (18%). In other hosts those are 0.16 eV (26%) and 0.18 eV (16%)."], "members": [{"member": "amorphous Ta₇₅Si₂₅", "note": "In 2 of 6 places it took a host atom's site.", "r²SCAN": 0.77, "PBEsol": 0.58, "RPBE": 0.78}, {"member": "amorphous Ta₅₀Si₂₀N₃₀", "note": "In 3 of 6 places it took a host atom's site. Its record has doubts on 1 of 6 places.", "PBEsol": 0.64, "RPBE": 0.88}, {"member": "amorphous Ta₃₆Si₁₄N₅₀", "note": "Its record has doubts on 3 of 6 places.", "r²SCAN": 1.28, "PBEsol": 0.7, "RPBE": 1.34}]}, {"quantity": "the mean barrier of the lowest single hop that was found from where it came to rest, in eV", "methods_and_checks": ["Plane-wave PAW DFT, on paths that a learned potential proposed, in cells of 100 to 120 atoms that learned potentials quenched. The other methods are single points on them, and PBEsol's and RPBE's are scaled to their own volumes. This missed its check. It rests on three loose measurements of Cu's activation energy, with a mark of 25% on average. The last probably includes the energy of solution, and our mean top over the element is 58% under it. We found no value that we could use for amorphous Ta–N, Ta–Si–N, Ti–Si–N, W–N or a carbide. In 32 scored cases in metallic glasses the same barrier was on average 53% off, and too low in all. So these single hops' barriers and rates shouldn't be taken for those of long-range diffusion. No solution energy was checked. Sites differ, so in nitrides and carbides a case's mean solution energy has a standard error of about 0.24 eV (34% of its typical size), and its mean barrier one of 0.23 eV (18%). In other hosts those are 0.16 eV (26%) and 0.18 eV (16%)."], "members": [{"member": "amorphous Ta₇₅Si₂₅", "note": "In 2 of 6 places it took a host atom's site.", "r²SCAN": 0.81, "PBEsol": 0.72, "RPBE": 0.73}, {"member": "amorphous Ta₅₀Si₂₀N₃₀", "note": "In 3 of 6 places it took a host atom's site. Its record has doubts on 1 of 6 places.", "r²SCAN": 1.58, "PBEsol": 1.54, "RPBE": 1.42}, {"member": "amorphous Ta₃₆Si₁₄N₅₀", "note": "Its record has doubts on 3 of 6 places.", "r²SCAN": 1.32, "PBEsol": 1.33, "RPBE": 1.19}], "agreement": {"margin": 0.05, "all methods": {"on_each_member's_sign": {"agree": 3, "disagree": 0}, "on_each_pair's_order": {"agree": 3, "disagree": 0}}, "PBEsol against r²SCAN": {"on_each_member's_sign": {"agree": 3, "disagree": 0}, "on_each_pair's_order": {"agree": 3, "disagree": 0}, "mean_difference": -0.04, "mean_absolute_difference_as_percent_of_the_mean_size": 3.8, "mean_absolute_difference_in_changes_between_members_as_percent_of_their_mean_size": 13.0}, "RPBE against r²SCAN": {"on_each_member's_sign": {"agree": 3, "disagree": 0}, "on_each_pair's_order": {"agree": 3, "disagree": 0}, "mean_difference": -0.123, "mean_absolute_difference_as_percent_of_the_mean_size": 10.0, "mean_absolute_difference_in_changes_between_members_as_percent_of_their_mean_size": 10.4}}}, {"quantity": "the mean energy at that hop's top, against the guest's element, in eV", "methods_and_checks": ["Plane-wave PAW DFT, on paths that a learned potential proposed, in cells of 100 to 120 atoms that learned potentials quenched. The other methods are single points on them, and PBEsol's and RPBE's are scaled to their own volumes. This missed its check. It rests on three loose measurements of Cu's activation energy, with a mark of 25% on average. The last probably includes the energy of solution, and our mean top over the element is 58% under it. We found no value that we could use for amorphous Ta–N, Ta–Si–N, Ti–Si–N, W–N or a carbide. In 32 scored cases in metallic glasses the same barrier was on average 53% off, and too low in all. So these single hops' barriers and rates shouldn't be taken for those of long-range diffusion. No solution energy was checked. Sites differ, so in nitrides and carbides a case's mean solution energy has a standard error of about 0.24 eV (34% of its typical size), and its mean barrier one of 0.23 eV (18%). In other hosts those are 0.16 eV (26%) and 0.18 eV (16%)."], "members": [{"member": "amorphous Ta₇₅Si₂₅", "note": "In 2 of 6 places it took a host atom's site.", "r²SCAN": 1.57, "PBEsol": 1.3, "RPBE": 1.51}, {"member": "amorphous Ta₅₀Si₂₀N₃₀", "note": "In 3 of 6 places it took a host atom's site. Its record has doubts on 1 of 6 places.", "r²SCAN": 2.48, "PBEsol": 2.17, "RPBE": 2.29}, {"member": "amorphous Ta₃₆Si₁₄N₅₀", "note": "Its record has doubts on 3 of 6 places.", "r²SCAN": 2.6, "PBEsol": 2.03, "RPBE": 2.53}], "agreement": {"margin": 0.05, "all methods": {"on_each_member's_sign": {"agree": 3, "disagree": 0}, "on_each_pair's_order": {"agree": 2, "disagree": 1}}, "PBEsol against r²SCAN": {"on_each_member's_sign": {"agree": 3, "disagree": 0}, "on_each_pair's_order": {"agree": 2, "disagree": 1}, "mean_difference": -0.383, "mean_absolute_difference_as_percent_of_the_mean_size": 17.3, "mean_absolute_difference_in_changes_between_members_as_percent_of_their_mean_size": 29.1}, "RPBE against r²SCAN": {"on_each_member's_sign": {"agree": 3, "disagree": 0}, "on_each_pair's_order": {"agree": 3, "disagree": 0}, "mean_difference": -0.107, "mean_absolute_difference_as_percent_of_the_mean_size": 4.8, "mean_absolute_difference_in_changes_between_members_as_percent_of_their_mean_size": 12.6}}}]}